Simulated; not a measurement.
{"formula": "YMnIrSi2", "space_group": "I-4m2", "property": "Mössbauer parameters", "of": {"nucleus": "193Ir"}, "method": {"name": "r²SCAN", "program": "dft", "known_error": "These runs use the DFT code's usual PAW data, as the ground state did."}, "notes": ["The hyperfine field rests on the calculated magnetic order, leaves out its orbital and dipolar parts, which can be as large, and isn't given as a value. It has hardly been tested at this nucleus, and may be several times off.", "Spin–orbit coupling is left out, which can move the gradients at and beside Ir. In our tests it moved some heavy elements' by next to nothing, and Bi's in Bi₂Se₃ by over half.", "The gradients are those of the magnetic state, whose order, uneven filling of the orbitals or slight distortion can give a site a gradient or an asymmetry that the structure's symmetry forbids.", "The remaining notes are on the crystal's structure and ground state.", "r²SCAN can give a metal moments that are too large, or that the real one lacks, and can choose the wrong order."], "structure": {"cell": {"a": 3.969, "c": 10.363}, "sites": [["Y", "2a", 0, 0, 0], ["Mn", "2c", 0, 0.5, 0.25], ["Ir", "2d", 0, 0.5, 0.75], ["Si", "4e", 0, 0, 0.3844]], "relaxed_in": "r²SCAN", "starting_structure": "a calculated one from the Open Quantum Materials Database"}, "values": {"sites": {"Ir": {"isomer_shift_mm_per_s": 0.17, "quadrupole_splitting_mm_per_s": 0.37, "Vzz_1e21_V_per_m2": 2.4, "asymmetry": 0.24, "Vzz_axis": "at 50° to its shortest bond (to Si)", "contact_hyperfine_field_T": null}}}, "ground_state": {"method": "r²SCAN", "program": "dft", "energy_above_hull_meV_per_atom": 0, "magnetic_order": "antiferromagnetic"}, "notes_on_the_results": {"notes": ["The parameters are for atoms at rest. Velocities are for the γ ray of 73 keV. The splitting has the sign of eQVzz, for the ground level's tabulated quadrupole moment Q of +751 mb (Stone, IAEA, INDC(NDS)-0833, 2021).", "At Ir the calculation gives a contact hyperfine field of size 13.7 T.", "By Löwdin's projections in the DFT code, Ir's d orbitals hold 8.13 electrons, and dxy + dx²−y² − (dxz + dyz)/2 − dz² is +0.03, with z along the axis of Vzz. These counts move charge from anions to cations, so they compare only between sites with like neighbours, and to about 0.03 electron. A positive imbalance makes Vzz more positive, but uneven p orbitals, which aren't counted, often outweigh it.", "The isomer shift is against Ir metal, from the density at the nucleus by a straight line that is fitted to the measured shifts of 7 sites. So few sites make the known error itself unsure, and five of them are complex ions, which we calculated in salts of our own choice."]}, "run_times": {"this_property": ["r²SCAN single point with electric field gradients (10 atoms, 2,880 k-points, spin-polarised): 2.6 min on 16 vCPUs (Intel Xeon).", "r²SCAN single point with electric field gradients on a coarser k-mesh as a check (10 atoms, 1,152 k-points, spin-polarised): 51 s on 16 vCPUs (Intel Xeon).", "r²SCAN single point (10 atoms, 675 k-points, spin-polarised): 39 s on 16 vCPUs (AMD EPYC).", "Together these used 66 vCPU-minutes."]}}